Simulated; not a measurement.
{"formula": "Ba5GeO4Br6", "space_group": "C2/c", "property": "orbital make-up of the electronic states", "method": {"name": "r²SCAN+rVV10, with Löwdin's projections of the states", "program": "our DFT code", "known_error": "In our tests on 61 crystals, our DFT code and VASP agreed within 0.05 eV on a centre and 1 point on a share nine times in ten, but another choice of orbitals often changes a share by 10 to 60% of itself, and typically moves a centre by 0.1 eV, or by 0.3 for an early metal's d and 0.7 for a metal's p."}, "notes": ["Our DFT code projects the states on free atoms' orbitals, made orthogonal by Löwdin's method, and our own script averages over energy, so counts and shares are approximate.", "A shell's centre is the mean energy of the middle 80% of its filled states, over all its element's atoms, and its marks are the means around their 10% and 90% points. Its count includes its share of the bonds, so a formally empty shell has one too.", "What a shell has below the lowest energy that is counted, as in the 2s bands of N, O and F, is left out, so its count can be short.", "Energies are from the valence-band top, and states are counted down to −12 eV, or −17 for Ba 5p and Ge 4s. A shell may have gaps between its marks, so its centre is a mean and needn't be a level. Weight in a distant band can pull a mark far out, and the centre too.", "The shares of the highest filled and the lowest empty state are means over any states that are degenerate with them. Those within 0.3 eV can differ, since a flatter band nearby can outweigh that state.", "The empty d shell of Ba is projected on for the shares, and not for the counts.", "The d shell of Ba is wide enough to take in part of the neighbours' states, so its weight in the filled states can be too high.", "These states are calculated without spin–orbit coupling, which would split Ba 5p and Br 4p.", "The remaining notes are on the crystal's structure and ground state.", "The gap in r²SCAN+rVV10 is typically 20 to 30% too narrow, by our tests."], "caution": "Some of these results are doubtful; see the notes after them.", "values": {"filled_shells": {"Ba 5p": {"electrons_per_atom": 6.0, "centre_eV": -10.76, "lower_mark_eV": -11.0, "upper_mark_eV": -10.3}, "Ge 4s": {"electrons_per_atom": 0.5, "centre_eV": -5.68, "lower_mark_eV": -6.1, "upper_mark_eV": -5.7}, "Ge 4p": {"electrons_per_atom": 1.0, "centre_eV": -2.94, "lower_mark_eV": -3.6, "upper_mark_eV": -2.4}, "O 2p": {"electrons_per_atom": 5.2, "centre_eV": -1.3, "lower_mark_eV": -3.9, "upper_mark_eV": -0.3}, "Br 4p": {"electrons_per_atom": 5.8, "centre_eV": -1.28, "lower_mark_eV": -2.2, "upper_mark_eV": -0.4}}, "shares_within_0.3_eV_of_the_valence_band_top_percent": {"Br 4p": 57, "O 2p": 39, "Ba 5d": 2, "the rest": 2}, "shares_within_0.3_eV_of_the_conduction_band_bottom_percent": {"Ba 5d": 26, "O 2p": 3, "Ge 4s": 3, "Br 4p": 2, "Ge 4p": 1, "the rest": 66}, "shares_of_the_highest_filled_state_percent": {"Br 4p": 81, "O 2p": 16, "Ba 5d": 2, "the rest": 2}, "shares_of_the_lowest_empty_state_percent": {"Ba 5d": 11, "O 2p": 3, "Ge 4s": 3, "Ge 4p": 1, "the rest": 82}}, "structure": {"cell": {"a": 9.713, "b": 15.17, "c": 12.21, "beta": 104.86}, "sites": [["Ba", "4e", 0, 0.7075, 0.25], ["Ba", "8f", 0.0523, 0.1244, 0.4855], ["Ba", "8f", 0.1569, 0.423, 0.1339], ["Ge", "4e", 0, 0.9264, 0.25], ["O", "8f", 0.083, 0.0178, 0.8754], ["O", "8f", 0.1266, 0.145, 0.7144], ["Br", "4c", 0.25, 0.25, 0], ["Br", "4e", 0, 0.2552, 0.25], ["Br", "8f", 0.1322, 0.3503, 0.5502], ["Br", "8f", 0.1867, 0.4686, 0.8655]], "relaxed_in": "r²SCAN+rVV10", "starting_structure": "a calculated one from the Open Quantum Materials Database"}, "ground_state": {"method": "r²SCAN+rVV10", "program": "our DFT code", "energy_above_hull_meV_per_atom": 0, "magnetic_order": "none"}, "notes_on_the_results": {"notes": ["The highest energy at which Ba 5p holds most of the states is −10.30 eV, and the next band begins 4.55 eV above that.", "The rest of the states lies in shells that aren't named, such as most elements' outer s, or in no orbital, as between the atoms. At the conduction-band bottom it is so large that the named shells are a poor description. Most metals' empty p shells aren't projected on, so their neighbours' counts and shares take in part of that weight."]}, "run_times": {"this_property": ["Our DFT code, r²SCAN+rVV10 single point with density of states, 2 runs (32 atoms, 48 k-points, 245-point k-mesh for the density of states): 2.8 to 3.0 min each on 16 vCPUs (Intel Xeon).", "Of these, the runs added for the analysis of the shells (methods run: r²SCAN+rVV10) used 45 vCPU-minutes.", "Of these, the runs added for the analysis of the band edges (methods run: r²SCAN+rVV10) used 49 vCPU-minutes.", "A calculation may also rest on runs that weren't added for it."]}}